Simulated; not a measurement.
{"formula": "Sr4SbAsO", "space_group": "I4mm", "property": "point defect", "of": {"defect": "Sr vacancy", "site": ["Sr", "4b", 0, 0.5, 0.1608]}, "method": {"name": "HSE06 supercell at one k-point, with the atoms held where r²SCAN+rVV10 left them after a search in PBEsol, and corrected for its size", "program": "VASP 6.6.1, with our DFT code for the band gap and the permittivities, and pydefect 0.10.1 for the correction", "known_error": "This sort of defect wasn't checked systematically, but donors' levels deeper than 0.1 eV were 0.3 eV from measured ones on average, and anion vacancies' 0.5 eV; it binds localised holes less deeply than our study in r²SCAN, by up to 2 eV in the widest gaps."}, "notes": ["Charges from +4 to −2 were calculated, in a supercell of 56 atoms whose images lie 9.7 Å apart. There, at one mean-value k-point, away from Γ, VASP relaxed 32 defect structures with PBEsol, and then, with r²SCAN+rVV10, the best at each charge that the defect held. A relaxation stops, often at its first step in the second functional, once it is predicted to gain under 4 meV more in the first or 8 meV in the second, and that gain is counted. One that runs out of steps may have up to 50 meV left. The size correction (after Kumagai and Oba) uses a static permittivity of 14 to 21 by axis. Of three sites it is on the one that is lowest at a charge of −2, by 0.12 and 0.53 eV in PBEsol. Its other charges were started only there, and on another site its levels may differ.", "At a charge of 0 or above, the vacancy's holes can bond the anions around it in many ways. So further starting structures brought those anions together, or moved one towards the empty site. The most promising new structures, if any, were also relaxed in r²SCAN+rVV10, and count where it finds them clearly lower. A still lower one isn't ruled out.", "The remaining notes are on the crystal's structure and ground state.", "The gap in r²SCAN+rVV10 is typically 20 to 30% too narrow, by our tests.", "With spin–orbit coupling a gap in r²SCAN+rVV10 is usually too narrow, so it needn't be nearer the real one than the gap without."], "caution": "Some of these results are doubtful; see the notes after them.", "structure": {"cell": {"a": 4.871, "c": 17.063}, "sites": [["Sr", "2a", 0, 0, 0], ["Sr", "2a", 0, 0, 0.3498], ["Sr", "4b", 0, 0.5, 0.1608], ["Sb", "2a", 0, 0, 0.8039], ["As", "2a", 0, 0, 0.5317], ["O", "2a", 0, 0, 0.1465]], "relaxed_in": "r²SCAN+rVV10", "starting_structure": "a calculated one, made by putting other elements into a structure from the Materials Project or the Crystallography Open Database and relaxing it with the learned potential PET-OMat"}, "values": {"host_band_gap_eV": 1.74, "stable_charges": null, "transition_levels": [{"charges": "0/-1", "above_valence_band_eV": null, "below_conduction_band_eV": null}, {"charges": "-1/-2", "above_valence_band_eV": null, "below_conduction_band_eV": null}]}, "ground_state": {"method": "r²SCAN+rVV10", "program": "our DFT code", "energy_above_hull_meV_per_atom": 0, "magnetic_order": "none"}, "notes_on_the_results": {"notes": ["VASP then ran HSE06 on three of the defect's structures and on the perfect cell, with the atoms held. Those are the states that were stable in r²SCAN or might become so, and the hybrid hasn't tested any other charge. The valence-band top is the perfect cell's highest level, moved by r²SCAN's step from its k-point to the true top, and the gap of 1.7 eV is HSE06's by our DFT code. These values leave out spin–orbit coupling, which narrows the ground state's gap by 0.13 eV.", "As the Fermi level rises through the gap, the defect's charge seems to go from 0 to −1, then −2. (0/−1) isn't settled: at a charge of 0, a further hole may well be held like the one before it, but this method can't show by how much. (−1/−2) isn't settled: at a charge of −1, the study in r²SCAN, with self-interaction taken out, traps its hole, and the hybrid binds it less than that study does, and by under 0.6 eV if at all, on a structure from that study. It isn't known whether the defect can turn positive.", "Counting from the valence-band top, the study from r²SCAN+rVV10's energies, in the same gap, has (0/−1) not settled; (−1/−2) at 0.39 eV. That study's energy at a charge of −1 isn't plain r²SCAN's, whose self-interaction tends to spread a carrier. The trapped hole's energy is taken from its orbital, as calculated in the same structure without that carrier.", "At a charge of −2, its 2 nearest O (at first 2.45 Å away) move about 0.05 Å outwards.", "With self-interaction taken out, the study in r²SCAN traps a hole 0.39 eV from the valence-band top, at a charge of −1. Methods can differ by half an eV or more on such a carrier, even on one structure.", "These further numbers aren't settled. A state at a charge of −1 isn't counted, since a carrier is bound less than in r²SCAN with its self-interaction taken out. If it is counted, then by HSE06's own states, at −1 and −2, (−1/−2) lies 0.13 eV above the valence-band top."]}, "run_times": {"this_property": ["Our DFT code, r²SCAN single point, 2 runs (7 atoms): 9 s (75 k-points) and 14 s (243 k-points) on 4 vCPUs (AMD EPYC).", "Our DFT code, r²SCAN single point with band energies, 6 runs (7 atoms, 75 k-points): from 7 s (bands at 6 k-points) to 19 s (bands at 50 k-points) on 4 vCPUs (AMD EPYC), summing to 62 s.", "Our DFT code, HSE06 single point (7 atoms, 72 k-points): 33 s on 16 vCPUs (AMD EPYC).", "Our DFT code, r²SCAN single point with band energies (7 atoms, 147 k-points, bands at 4 k-points): 13 s on 4 vCPUs (Intel Xeon).", "Our DFT code, r²SCAN DFPT Γ-point phonons, permittivity and Born charges with their ground state (7 atoms, 72 k-points, 576-point k-mesh for the density and further k-points of its own for the field's response): 1.9 min on 16 vCPUs (Intel Xeon).", "pydefect, finite-size charge corrections, 39 runs: 2 to 6 s each on 4 vCPUs, summing to 1.8 min.", "Its runs, timed or not, include those on the perfect crystal, and the semilocal search for the defect's structures."]}}